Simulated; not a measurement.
{"film": "amorphous In–Zn oxide (In:Zn = 2:1)", "defect": "one H in an oxygen vacancy", "method": "Plane-wave PAW DFT in VASP 6.6.1, with the potentials In_d, Ga_d_GW, Zn, O and H, at 450 eV, in a periodic amorphous cell of about 72 metal atoms, made self-consistent at the one k-point (¼, ¼, ¼). Each run begins with a rough one in PBEsol, which in a charged cell gives a BRMIX warning, as it starts from neutral atoms. Every run is a single point at a structure that r²SCAN relaxed in our DFT code, in a cell that a learned potential had quenched. A defect's structure is a minimum from a search about one site. It needn't be the lowest there, nor its charge the stable one. The cell has one defect for about 100 O, and a uniform background cancels any charge. Its O are matched to the perfect film's by the least movement, which also names any vacant site, and a distance from the defect is from the nearest of that site and its H. r²SCAN and LAK are meta-GGAs, and HSE06 is a screened hybrid. A quadrupole coupling, as NMR sees it, is C_Q = eQV_zz/h, where V_zz is the largest principal value in size of the electric field gradient at the nucleus, with the atoms at rest and no spin. η is that tensor's asymmetry, from 0 to 1, and near 1 the sign of C_Q means little. Q is 2.85783 for ²H, −25.58 for ¹⁷O, 772 for ¹¹⁵In, 107 for ⁷¹Ga and 122 for ⁶⁷Zn, in mb (Pyykkö, Mol. Phys. 116, 1328, 2018), the last good to 8%. The cores are frozen, so their polarisation is left out. The atoms described are any H, any hydroxyl's O, the nearest metal to any H on metal and, where electrons are trapped, the nearby metal or pair of metals whose spheres gain most s electrons in r²SCAN. Beside an H, those must also match the metals that hold the electrons in our DFT code. If that leaves no O or no metal, the most changed one is added, which is that within 4 Å whose 1s level the defect moves most, up or down. In, Ga and Zn count as bonded to O within 2.65, 2.35 and 2.5 Å, and to H within 2.45, 2.2 and 2.25, and H to O within 1.3.", "film's_making": "The film is modelled by 8 cubic, periodic and stoichiometric cells of 168 atoms, with no surface and no hydrogen of their own. A learned potential cooled each from a melt, at 30 K/ps from 1,900 to 700 K, at no pressure. Most compositions were cooled more slowly, but those like this one then tend to crystallise. r²SCAN relaxed the cells to zero pressure, though a cube keeps a shear stress of about 1 GPa, and aged them: it put a vacancy (neutral, and +2) or a proton at each O, or a hydride beside each metal atom, relaxed, undid that and relaxed again, and kept any form that was over 0.04 eV lower with no O–O or metal–metal bond. A wider search can still find lower ones. A sputtered or ALD film isn't made so, and its structure may differ.", "known_errors": "Against PySCF's r²SCAN with all electrons in 11 small molecules, the gradients at In, Ga and Zn were on average 10 to 12% too small with the usual potentials, and 2 to 4% with semicore ones, which free the next s and p shells. With either they were about 4% too small at O, and 3% too large at H. In four cells of amorphous InGaZnO₄, semicore potentials raised In's by 10%, Ga's by 9% and Zn's by 4%. No value here is corrected for that. In five defects' cells with the usual potentials, a cutoff of 600 eV or four k-points moved an element's in r²SCAN by under 1% on average. No larger cell was tried, and no second code has repeated a film.", "lab_check": "Against seven measured couplings of Zn, Ga and O in crystalline oxides and hydroxides, r²SCAN's median miss was 20%, which misses our bar of 15%, LAK's 20% and HSE06's 18%. r²SCAN's were 20 to 26% too small at three Ga, 43% at the one Zn, and up to 17% too large at three O. With semicore potentials, which we tried afterwards, its median miss was 18%. We found none at In or H, or in a film.", "series": "Quadrupole couplings: single H atoms in oxygen vacancies in amorphous In–Zn oxide (In:Zn = 2:1)", "cell": {"name": "cell 2, site 93", "atoms_with_no_defect": "In48 Zn24 O96", "side_Å": 13.0, "film's_density_g/cm³": 6.48}, "charge": "+1", "hydrogen_is": "H on metal", "metals_about_the_vacant_site_in_the_perfect_film": "In4", "atoms_within_4_Å_of_the_defect_or_described_below,_by_their_numbers_in_this_cell,_xyz_in_Å": "the vacant site: 0.28 -0.10 -0.05; H 167: 0.00 0.00 0.00; In 2: -1.29 -0.58 1.19; In 0: 0.02 1.41 -1.65; O 153: 0.50 2.39 0.13; In 47: 2.08 1.32 1.19; O 130: -0.32 -2.43 1.16; O 129: -1.75 0.39 -2.04; O 145: 1.67 0.51 -2.53; In 45: 0.25 -3.01 -0.71; O 135: -0.05 0.00 3.04; O 164: 2.64 -0.75 1.78; O 154: -2.57 1.12 1.26; O 90: 2.24 -2.46 -0.65; O 158: -0.36 -2.07 -2.56; O 86: -3.01 -1.21 -0.49; In 26: 1.08 -2.01 2.75; In 13: -1.41 3.07 1.13; O 138: 3.53 1.37 -0.24; In 12: -3.40 0.99 -0.77; O 115: -2.28 2.81 -0.77; Zn 60: 0.64 -0.59 -3.71; In 39: 3.68 0.16 -1.91; In 30: -2.43 -1.73 -2.51", "nuclei": [{"nucleus": "²H of atom 167", "is": "an H on metal", "neighbours_(and_how_many_O_each_metal_has)": "In at 1.84 Å (5 O), In at 2.17 Å (4 O); nearest O at 2.44 and 2.71 Å", "C_Q_MHz": {"r²SCAN": 0.048, "LAK": 0.05, "HSE06": 0.049}, "η": {"r²SCAN": 0.15, "LAK": 0.15, "HSE06": 0.16}}, {"nucleus": "¹⁷O of atom 153", "is": "the most changed O within 4 Å", "neighbours_(and_how_many_O_each_metal_has)": "In at 2.09 Å (4 O), In at 2.18 Å (5 O), In at 2.21 Å (6 O), In at 2.26 Å (5 O)", "from_the_defect_Å": 2.44, "in_the_perfect_film": "In at 2.12 Å (5 O), In at 2.16 Å (6 O), In at 2.18 Å (5 O), In at 2.24 Å (5 O)", "moved_from_there_Å": 0.13, "in_the_perfect_film_in_r²SCAN": {"C_Q_MHz": -1.86, "η": 0.54}, "C_Q_MHz": {"r²SCAN": -2.12, "LAK": -2.13, "HSE06": -2.12}, "η": {"r²SCAN": 0.76, "LAK": 0.71, "HSE06": 0.81}}, {"nucleus": "¹¹⁵In of atom 2", "is": "the nearest metal to an H on metal", "neighbours": "O at 2.09, 2.13, 2.20, 2.30 and 2.48 Å; H at 1.84 Å; nearest metal In at 3.18 Å", "from_the_defect_Å": 1.84, "in_the_perfect_film": "O at 2.11, 2.12, 2.13, 2.18, 2.30 and 2.44 Å; nearest metal In at 3.14 Å", "moved_from_there_Å": 0.13, "in_the_perfect_film_in_r²SCAN": {"C_Q_MHz": 301, "η": 0.6}, "C_Q_MHz": {"r²SCAN": 352, "LAK": 350, "HSE06": 366}, "η": {"r²SCAN": 0.23, "LAK": 0.22, "HSE06": 0.22}}], "other_atoms_within_4_Å": {"columns": "the atom (and its neighbours), its distance from the defect in Å, C_Q in MHz in the perfect film in r²SCAN, the same here in r²SCAN, LAK and HSE06, and η here in r²SCAN", "rows": ["In 0 (4 O and 1 H, was 5 O) 2.17 -108 149 147 159 0.89", "In 47 (5 O) 2.61 113 252 249 262 0.86", "O 130 (In3) 2.70 3.93 4.37 4.09 4.58 0.72", "O 129 (In4) 2.71 -1.74 -2.18 -2.04 -2.29 0.26", "O 145 (In2Zn) 2.90 4.81 5.13 4.66 5.43 0.76", "In 45 (5 O) 2.99 179 -266 -264 -282 0.83", "O 135 (In4) 3.04 2.20 -2.22 -2.12 -2.36 0.75", "O 164 (In4) 3.06 -1.94 -2.13 -2.05 -2.22 0.50", "O 154 (In4) 3.08 1.63 1.51 1.52 1.50 0.74", "O 90 (In3, was In4) 3.12 -2.02 3.06 -2.71 3.37 0.97", "O 158 (In3Zn) 3.26 3.02 3.36 3.19 3.50 0.91", "O 86 (In4) 3.28 1.45 1.45 1.19 1.67 0.30", "In 26 (6 O) 3.48 218 185 184 194 0.92", "In 13 (5 O) 3.56 282 333 329 352 0.76", "O 138 (In2Zn) 3.57 5.17 5.22 4.87 5.48 0.06", "In 12 (6 O) 3.62 66 -55 -55 -59 0.93", "O 115 (In3) 3.70 2.65 2.34 2.14 2.53 0.68", "Zn 60 (4 O) 3.71 19.6 -17.9 -18.0 -18.7 0.81", "In 39 (5 O, was 6 O) 3.89 189 210 208 221 0.80", "In 30 (5 O) 3.90 -110 -113 -112 -120 0.08"]}, "run_times": ["r²SCAN ground state, with core levels and field gradients, in VASP, 2 runs (168 atoms): 731 to 881 s each on 16 vCPUs (AMD EPYC, Intel Xeon).", "LAK ground state, with core levels and field gradients, in VASP (168 atoms): 1,014 s on 16 vCPUs (AMD EPYC).", "HSE06 ground state, with core levels and field gradients, in VASP (168 atoms): 2,917 s on 16 vCPUs (AMD EPYC)."]}